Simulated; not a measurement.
{"formula": "Ca2Sb2O6(O2)", "space_group": "P-1", "property": "elastic stiffness", "method": {"name": "r²SCAN, from the stresses under strains of about 1% with the atoms relaxed, at 0 K", "program": "dft", "known_error": "In our tests of r²SCAN on semiconductors and insulators without moments, the bulk modulus was typically 6% from the measured one (167 crystals), and the shear modulus 4%, mostly too high (57)."}, "notes": ["The constants are the independent ones, in Voigt's notation, with x along a and y in the plane of a and b.", "The first three moduli are a polycrystal's, as Hill's means of Reuss's and Voigt's bounds, and they give the sound speeds and the Debye temperature. The hydrostatic bulk modulus is a single crystal's, in the limit of zero pressure. The minimum conductivity is Cahill's estimate of what vibrations alone would carry in the same solid fully disordered, at high temperature, and isn't the crystal's.", "An elastically stable crystal can still have unstable vibrations.", "The values leave out spin–orbit coupling.", "The remaining notes are on the crystal's structure and ground state.", "The gap in r²SCAN is typically 20 to 30% too narrow, by our tests."], "caution": "Some of these results are doubtful; see the notes after them.", "values": {"bulk_modulus_GPa": 102, "shear_modulus_GPa": 36.6, "young_modulus_GPa": 98.0, "poisson_ratio": 0.34, "elastically_stable": true, "elastic_constants_GPa": {"C11": 193, "C12": 64.6, "C13": 80.9, "C22": 146, "C23": 62.4, "C33": 205, "C44": 28.0, "C55": 33.9, "C66": 53.5, "C14": -11.9, "C15": 17.5, "C16": -23.2, "C24": -1.3, "C25": 5.5, "C26": -13.9, "C34": 3.3, "C35": 13.1, "C36": 6.3, "C45": -18.9, "C46": -6.2, "C56": -1.3}, "density_g_per_cm3": 4.4, "hydrostatic_bulk_modulus_GPa": 97.1, "bulk_modulus_bounds_GPa": [97.1, 107], "shear_modulus_bounds_GPa": [27.7, 45.4], "universal_anisotropy_index": 3.3, "bulk_over_shear_modulus": 2.78, "young_moduli_along_x_y_z_GPa": [131, 115, 143], "linear_compressibilities_along_x_y_z_per_TPa": [3.14, 4.8, 2.36], "longitudinal_sound_speed_km_per_s": 5.85, "transverse_sound_speed_km_per_s": 2.88, "mean_sound_speed_km_per_s": 3.24, "debye_temperature_K": 398, "minimum_lattice_thermal_conductivity_W_per_m_K": 1.1}, "structure": {"cell": {"a": 5.225, "b": 5.551, "c": 6.236, "alpha": 74.04, "beta": 78.94, "gamma": 84.54}, "sites": [["Ca", "2i", 0.2105, 0.4212, 0.2657], ["Sb", "2i", 0.272, 0.0684, 0.8563], ["O", "2i", 0.0163, 0.1564, 0.1148], ["O", "2i", 0.169, 0.3573, 0.644], ["O", "2i", 0.4564, 0.7675, 0.0469], ["O", "2i", 0.4854, 0.0663, 0.3856]], "relaxed_in": "r²SCAN", "starting_structure": "a calculated one from the Alexandria database"}, "ground_state": {"method": "r²SCAN", "program": "dft", "energy_above_hull_meV_per_atom": 119, "magnetic_order": "none"}, "notes_on_the_results": {"notes": ["The crystal is so anisotropic that its polycrystal's shear modulus, and what follows from that, is only a rough guide."]}, "run_times": {"this_property": ["r²SCAN relaxation in a fixed cell for the elastic constants, 13 runs (12 atoms, 120 k-points): from 7 s (1 step) to 18 s (7 steps) on 16 vCPUs (AMD EPYC), summing to 3.2 min."]}}